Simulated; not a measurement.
{"formula": "La8Sb3Te4S", "space_group": "R-3m", "property": "optical response and colour of a metal", "method": {"name": "r²SCAN+rVV10", "program": "dft", "known_error": "In our tests on 21 metals, its reflectance near 633 nm missed the measured one by 4 percentage points in the median, but by 19 to 28 in copper, TiN and AuAl₂, and in an earlier test by 38 in VN."}, "notes": ["The spectrum is that of independent particles, without local fields or spin–orbit coupling. The free electrons' damping isn't calculated, but taken as 0.1 eV. The transitions between bands are smeared by 0.1 eV, and their lifetimes, which would smooth peaks and dips, are left out.", "A reflectance is a flat surface's at normal incidence, and the colour is that of its mirror reflection in daylight. They and ε are means over polarisations. The film is free-standing and has that mean ε, and the sunlight is AM1.5G. The sphere is far smaller than the wavelength, and a value for a range is a mean over photon energy.", "r²SCAN+rVV10 misplaces the f levels of La, so the transitions from or to them are unreliable.", "The lowest plasmon is taken as the first energy at which ε₁ rises through zero with an ε₂ under 2, or under 5 if that zero is sharp. The strongest peak of energy loss can lie far higher."], "structure": {"cell": {"a": 9.056, "c": 22.383}, "sites": [["La", "6c", 0, 0, 0.2476], ["La", "18h", 0.1605, 0.8395, 0.5778], ["Sb", "9d", 0.5, 0, 0.5], ["Te", "3a", 0, 0, 0], ["Te", "9e", 0.5, 0, 0], ["S", "3b", 0, 0, 0.5]], "relaxed_in": "r²SCAN+rVV10", "starting_structure": "a calculated one from the Alexandria database"}, "values": {"unscreened_plasma_energy_of_free_electrons_eV": 2.94, "least_unscreened_plasma_energy_over_polarisations_eV": 2.82, "polarisation_of_plasmon_and_onset": "none, as they are those of the mean ε", "lowest_plasmon_eV": 1.39, "interband_onset_eV": null, "width_of_clear_window_above_plasmon_eV": 0.0, "reflectance_percent": {"450 nm": 30, "550 nm": 27, "633 nm": 24, "650 nm": 23}, "permittivity_at_633_nm": {"ε1": 6.5, "ε2": 4.1}, "interband_ε2": {"0.5 eV": 27, "0.75 eV": 7.5, "1 eV": 2.9, "1.25 eV": 1.7, "1.5 eV": 1.7, "2 eV": 4.3, "3 eV": 7.3, "5 eV": 8.3}, "colour_CIELAB": {"L*": 58, "a*": 0, "b*": -5, "C*": 5}, "sunlight_absorbed_by_an_opaque_piece_percent": 61, "daylight_through_a_10_nm_film_percent": 57, "width_of_hyperbolic_range_eV": 0.0, "absorption_of_a_small_sphere_in_water_um2_per_um3": {"400 to 700 nm": 11, "700 to 1350 nm": 18}, "mean_interband_ε2_from_800_to_2500_nm": 5.8}, "ground_state": {"method": "r²SCAN+rVV10", "program": "dft", "energy_above_hull_meV_per_atom": 27, "magnetic_order": "none"}, "notes_on_the_results": {"notes": ["The free electrons' plasma energy is 2.94 eV (3.0 across c and 2.8 along c). With the transitions between bands, the lowest plasmon lies at 1.39 eV, where the mean ε₁ rises through zero and ε₂, with the free electrons' part, is 1.9.", "Up to 8 eV, the mean ε₂ of the transitions between bands has a local peak of 8.8 at 5.5 eV. It is already over 1 at 0.3 eV, the lowest energy that is looked at, so no onset is given. It is over 1 at the plasmon, so no clear window, in which it would stay under 1, opens there.", "Between 0.5 and 5 eV, a small sphere of it in water absorbs with its most prominent peak at 1.24 eV, where its cross-section for each volume is 60 μm² per μm³ and ε is −3.2 + 2.1i. The sphere's plasmon needs ε₁ near −3.5 and a small ε₂.", "From 5.78 eV to 5.84 eV, ε₁ is negative for one polarisation and positive for another. But to count as hyperbolic it has to be larger in size than ε₂ in both, and no such range is 0.05 eV wide. Within that stretch it comes nearest at 5.80 eV, where ε is 0.09 + 8.4i across c and −0.11 + 8.0i along c."]}, "run_times": {"this_property": ["r²SCAN+rVV10 single point with independent-particle optics (16 atoms, 5×5×5 k-mesh, 339 bands, k·p interpolation between the k-points): 44 s on 16 vCPUs (AMD EPYC)."]}}